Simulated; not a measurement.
{"material": "amorphous Ga₀.₈Ta₀.₂O₁.₇ on monolayer WS₂", "family": "amorphous insulators on monolayer channels", "design": {"channel": "WS2", "host": "Ga", "guest": "Ta", "share": 0.2, "nitrogen": 0}, "what": "one periodic stack of amorphous Ga₀.₈Ta₀.₂O₁.₇ and monolayer WS₂, with two interfaces", "formula": "Ga37Ta9W12H8O82S24", "method": "A stack is periodic, with one perfect trigonal prismatic sheet of 12 formula units between the two faces of a film of the insulator. The film was melted and quenched alone by the learned potential PET-MAD, with every mass set to 25 u, and four hydrogens on each face, which extra anions balance (two H₂O in an oxide). Restraints kept it within 21 Å, the anions apart, and each hydrogen on an anion near its face. That potential, with D3's dispersion, laid the sheet on the film and set the stack's height. Then r²SCAN+rVV10 relaxed its atoms for up to about eight steps at Γ, and r²SCAN at one other k-point lined up the sheet and the film's middle by the potentials at their atoms. The insulator's edges are medians over 6 cells of the glass alone, which PET-MAD quenched and r²SCAN relaxed. They are from PBE0 with 1/ε∞ of exact exchange, in one snapshot of PET-MAD's zero-point and 300 K vibrations. The sheet is cut from the 2H crystal, as r²SCAN+rVV10 relaxes that. Its edges are the free sheet's in HSE06, each moved as spin–orbit coupling moves r²SCAN's. The code is our DFT code, but for the crystal, the spin–orbit shifts and the glass's ε∞, which are VASP's.", "check_against_measurements": {"summary": "This method failed its check, against 20 barriers for holes by photoemission on MoS₂ and WS₂ of one or more layers. A change of insulator was 1.31 eV off (root mean square), where 0.5 was allowed and predicting no change gives 1.28. The values were 1.0 eV off, and the worst, one each of TiO₂ and ZnO, 2.5 eV. Three changes of channel on silica were 0.95 eV off, against 0.57. Six conduction edges by internal photoemission were from 0.4 eV too low to 1.4 eV too high. These figures are from before hydrogen was tethered to the anions in the melt. The channel's gap, which the barrier for electrons subtracts, is unchecked, as are the density, the permittivity and the bonds.", "properties": {}}, "caveats": ["The barriers rest on the dipoles of the film's faces, which the potential and the assumed amount of hydrogen set, and the standard errors leave that out. The potential feels no long-range field, and nothing keeps a film unpolarised. So a stack's barriers are for the film's middle, between faces whose own can differ by 2 eV. An insulator that is grown on a sheet may meet it quite differently, and its screening of the sheet's gap isn't included.", "A stack has a gap if r²SCAN gives it over 0.3 eV at its one k-point. The others are averaged in, and the mean is unsound if they are the majority.", "By our own rule, a cell is partly crystallised if its cations' strongest Bragg peak is over half a perfect crystal's. Glassy ones have 0.15 to 0.4 of it, and some lie between.", "The hybrid's gaps of these glasses can miss those of real films by about 2 eV either way. Silica's is 9.9 eV against a measured 8.9 (Afanas'ev and Stesmans, 2000).", "The quick quench leaves defects in some films, such as molecules of water, or silicon with under four anions."], "this_stack": {"electron_barrier_ev": 0.174, "hole_barrier_ev": 3.222, "r2scan_gap_at_one_k_point_ev": 2.114}, "mean_of_all_stacks": {"electron_barrier_ev": 0.358, "hole_barrier_ev": 3.028, "percent_with_a_gap": 100.0}, "partly_crystallised": false, "strongest_bragg_peak_of_the_cations": 0.183, "closest_pair_across_without_hydrogen": {"atoms": "S–O", "angstrom": 2.88}, "hydrogens_on_no_anion": 0, "oxygens_with_two_or_more_hydrogens": 1, "quench_ps": 15.0, "structure_from_learned_potential": {"lattice_angstrom": [[10.97, 0.0, 0.0], [-5.485, 9.5, 0.0], [0.0, 0.0, 23.313]], "sites_fractional": [["W", 0.112, 0.6566, 0.0723], ["S", 0.7793, 0.323, 0.0052], ["S", 0.7784, 0.3237, 0.1394], ["W", 0.2787, 0.9901, 0.072], ["S", 0.9463, 0.6578, 0.0049], ["S", 0.9454, 0.6571, 0.1393], ["W", 0.1114, 0.1565, 0.0715], ["S", 0.7781, 0.8237, 0.006], ["S", 0.7791, 0.824, 0.1389], ["W", 0.2783, 0.4901, 0.0716], ["S", 0.9448, 0.157, 0.0051], ["S", 0.9449, 0.1564, 0.1387], ["W", 0.4446, 0.8229, 0.0724], ["S", 0.1111, 0.4896, 0.0051], ["S", 0.1127, 0.4902, 0.1392], ["W", 0.4448, 0.323, 0.0709], ["S", 0.1118, 0.9896, 0.0049], ["S", 0.1123, 0.9911, 0.1388], ["W", 0.6114, 0.6566, 0.0721], ["S", 0.2778, 0.3234, 0.0041], ["S", 0.2782, 0.3229, 0.1374], ["W", 0.778, 0.9904, 0.0719], ["S", 0.4456, 0.6576, 0.0049], ["S", 0.4448, 0.6557, 0.1392], ["W", 0.6115, 0.1571, 0.0723], ["S", 0.2785, 0.8231, 0.0051], ["S", 0.2792, 0.8245, 0.1392], ["W", 0.7799, 0.4906, 0.0717], ["S", 0.4451, 0.1558, 0.0046], ["S", 0.4447, 0.1583, 0.1386], ["W", 0.9458, 0.8232, 0.072], ["S", 0.613, 0.4914, 0.0046], ["S", 0.6115, 0.4886, 0.1378], ["W", 0.9455, 0.3239, 0.0724], ["S", 0.6103, 0.9901, 0.006], ["S", 0.6122, 0.9901, 0.139], ["O", 0.905, 0.3239, 0.8211], ["Ga", 0.4973, 0.0577, 0.3195], ["Ga", 0.1921, 0.4595, 0.4826], ["Ta", 0.1746, 0.7551, 0.486], ["O", 0.8534, 0.0194, 0.2746], ["Ga", 0.4213, 0.7915, 0.6051], ["O", 0.7506, 0.8537, 0.5469], ["O", 0.3151, 0.5414, 0.7526], ["O", 0.6338, 0.6414, 0.2582], ["O", 0.4256, 0.4335, 0.4756], ["Ga", 0.4956, 0.6002, 0.5309], ["O", 0.4362, 0.8808, 0.8723], ["O", 0.4262, 0.3981, 0.2489], ["Ta", 0.8416, 0.9077, 0.6178], ["O", 0.257, 0.6654, 0.648], ["O", 0.823, 0.5679, 0.3692], ["O", 0.7081, 0.2733, 0.6184], ["O", 0.0242, 0.2955, 0.4807], ["Ga", 0.3346, 0.9125, 0.821], ["O", 0.5439, 0.5119, 0.3559], ["O", 0.7501, 0.666, 0.4713], ["O", 0.6914, 0.9083, 0.698], ["Ga", 0.9185, 0.9416, 0.3336], ["O", 0.4244, 0.8684, 0.3278], ["Ga", 0.233, 0.1224, 0.3781], ["O", 0.2929, 0.7841, 0.4272], ["Ga", 0.5817, 0.5788, 0.6545], ["O", 0.1026, 0.2899, 0.249], ["O", 0.8915, 0.3273, 0.3187], ["Ga", 0.2723, 0.3983, 0.2781], ["O", 0.3936, 0.098, 0.8178], ["Ga", 0.3731, 0.0233, 0.5479], ["Ga", 0.9576, 0.2216, 0.6495], ["O", 0.8767, 0.7159, 0.775], ["O", 0.7372, 0.0125, 0.4449], ["O", 0.6541, 0.3569, 0.3017], ["Ga", 0.6173, 0.0217, 0.8718], ["O", 0.5641, 0.506, 0.5744], ["O", 0.9241, 0.5476, 0.8627], ["O", 0.8699, 0.9801, 0.7925], ["O", 0.207, 0.5381, 0.8734], ["Ta", 0.2881, 0.6929, 0.3518], ["O", 0.822, 0.2063, 0.7071], ["O", 0.9817, 0.1309, 0.3645], ["O", 0.1371, 0.3617, 0.6687], ["O", 0.4053, 0.864, 0.7451], ["Ga", 0.3632, 0.338, 0.5862], ["O", 0.1136, 0.5669, 0.5131], ["O", 0.0147, 0.712, 0.4416], ["Ga", 0.8014, 0.5348, 0.4565], ["O", 0.7335, 0.1989, 0.5146], ["O", 0.9912, 0.0619, 0.6696], ["Ga", 0.9937, 0.687, 0.7274], ["O", 0.3915, 0.1457, 0.3374], ["Ga", 0.7593, 0.3751, 0.8439], ["O", 0.2753, 0.5389, 0.4133], ["O", 0.6309, 0.2044, 0.8814], ["Ga", 0.3952, 0.4672, 0.4019], ["O", 0.122, 0.6806, 0.3304], ["O", 0.7594, 0.0091, 0.9019], ["O", 0.9583, 0.9941, 0.4715], ["O", 0.0939, 0.2573, 0.7721], ["O", 0.9843, 0.3681, 0.5907], ["Ta", 0.7453, 0.3562, 0.6972], ["O", 0.8307, 0.0835, 0.6005], ["Ga", 0.1168, 0.0492, 0.5152], ["O", 0.3133, 0.574, 0.302], ["Ta", 0.7364, 0.8253, 0.4644], ["Ga", 0.7197, 0.6522, 0.3334], ["Ga", 0.6285, 0.0978, 0.4516], ["O", 0.2859, 0.3093, 0.3522], ["O", 0.7768, 0.7381, 0.6551], ["O", 0.4712, 0.2519, 0.553], ["Ga", 0.5796, 0.5422, 0.803], ["Ga", 0.944, 0.7233, 0.8493], ["Ga", 0.0069, 0.744, 0.3583], ["O", 0.0872, 0.9497, 0.362], ["O", 0.148, 0.8488, 0.8463], ["O", 0.4217, 0.3681, 0.7791], ["Ga", 0.4326, 0.2071, 0.7556], ["O", 0.8168, 0.4844, 0.5335], ["Ga", 0.2755, 0.6728, 0.7277], ["Ga", 0.75, 0.8051, 0.7521], ["O", 0.5115, 0.6928, 0.6035], ["Ta", 0.2605, 0.3568, 0.7316], ["O", 0.6262, 0.3596, 0.4309], ["O", 0.1251, 0.651, 0.771], ["Ga", 0.659, 0.3975, 0.5793], ["O", 0.6425, 0.1512, 0.3754], ["O", 0.0092, 0.9227, 0.5872], ["O", 0.3893, 0.4158, 0.6592], ["O", 0.5382, 0.7286, 0.4726], ["O", 0.1893, 0.9282, 0.513], ["O", 0.601, 0.6244, 0.7319], ["Ta", 0.7684, 0.3572, 0.3627], ["Ta", 0.1554, 0.0227, 0.6529], ["Ga", 0.0592, 0.5059, 0.8308], ["O", 0.5427, 0.9771, 0.6283], ["O", 0.0954, 0.8565, 0.6929], ["Ga", 0.9085, 0.3765, 0.5168], ["Ta", 0.5927, 0.0051, 0.7187], ["Ga", 0.8003, 0.8893, 0.8659], ["O", 0.8988, 0.7729, 0.3002], ["O", 0.8804, 0.4111, 0.4347], ["O", 0.5478, 0.158, 0.711], ["Ga", 0.9581, 0.2133, 0.2972], ["O", 0.2625, 0.1624, 0.4552], ["O", 0.9232, 0.5151, 0.6932], ["Ga", 0.4804, 0.3375, 0.3122], ["Ga", 0.9327, 0.1347, 0.4394], ["O", 0.6543, 0.443, 0.6603], ["Ga", 0.4607, 0.2681, 0.4711], ["O", 0.7591, 0.8174, 0.3783], ["O", 0.194, 0.1741, 0.5787], ["O", 0.3442, 0.8325, 0.5444], ["O", 0.2671, 0.1658, 0.7107], ["O", 0.6865, 0.374, 0.7718], ["O", 0.2866, 0.476, 0.5527], ["O", 0.6709, 0.0559, 0.792], ["O", 0.3083, 0.0207, 0.6198], ["O", 0.9102, 0.8283, 0.8975], ["Ga", 0.6886, 0.1155, 0.5849], ["Ga", 0.168, 0.4904, 0.6099], ["O", 0.567, 0.0953, 0.2483], ["O", 0.4622, 0.0781, 0.4763], ["Ga", 0.8963, 0.1647, 0.7824], ["O", 0.6438, 0.4706, 0.8627], ["O", 0.6542, 0.7316, 0.8276], ["H", 0.545, 0.5419, 0.2494], ["H", 0.6194, 0.1961, 0.2438], ["H", 0.7009, 0.6707, 0.2272], ["H", 0.8481, 0.993, 0.2347], ["H", 0.1558, 0.932, 0.8644], ["H", 0.6465, 0.5083, 0.9006], ["H", 0.2821, 0.6352, 0.8728], ["H", 0.5375, 0.1821, 0.8658]]}, "structure_after_r2scan": {"lattice_angstrom": [[10.97, 0.0, 0.0], [-5.485, 9.5, 0.0], [0.0, 0.0, 23.313]], "sites_fractional": [["W", 0.0973, 0.6697, 0.071], ["S", 0.7653, 0.3368, 0.0033], ["S", 0.7637, 0.3367, 0.1379], ["W", 0.2642, 0.0034, 0.0706], ["S", 0.9323, 0.6707, 0.0033], ["S", 0.9303, 0.6697, 0.1383], ["W", 0.0972, 0.1701, 0.0703], ["S", 0.7641, 0.8371, 0.004], ["S", 0.7641, 0.837, 0.1376], ["W", 0.2638, 0.5031, 0.0699], ["S", 0.931, 0.1708, 0.0032], ["S", 0.9301, 0.1692, 0.1378], ["W", 0.4301, 0.836, 0.0702], ["S", 0.0962, 0.5031, 0.0034], ["S", 0.0983, 0.5031, 0.1382], ["W", 0.4301, 0.3358, 0.0693], ["S", 0.0974, 0.003, 0.0032], ["S", 0.0976, 0.0038, 0.138], ["W", 0.5968, 0.67, 0.0701], ["S", 0.2629, 0.3362, 0.0022], ["S", 0.2647, 0.3366, 0.1365], ["W", 0.7637, 0.0039, 0.0701], ["S", 0.4304, 0.6699, 0.0025], ["S", 0.4302, 0.6692, 0.1376], ["W", 0.5967, 0.1698, 0.0704], ["S", 0.263, 0.8359, 0.0032], ["S", 0.2647, 0.8369, 0.1381], ["W", 0.7655, 0.5038, 0.0701], ["S", 0.4301, 0.1686, 0.0025], ["S", 0.4307, 0.171, 0.1376], ["W", 0.9312, 0.8365, 0.0706], ["S", 0.5984, 0.5042, 0.0026], ["S", 0.5972, 0.502, 0.1361], ["W", 0.9311, 0.3367, 0.071], ["S", 0.5961, 0.0034, 0.0033], ["S", 0.5968, 0.0023, 0.137], ["O", 0.9017, 0.322, 0.8192], ["Ga", 0.505, 0.056, 0.3201], ["Ga", 0.1978, 0.4558, 0.4827], ["Ta", 0.1809, 0.7509, 0.4868], ["O", 0.8566, 0.0153, 0.2762], ["Ga", 0.426, 0.7856, 0.6054], ["O", 0.7556, 0.8527, 0.5475], ["O", 0.3191, 0.5372, 0.7523], ["O", 0.6402, 0.6404, 0.2592], ["O", 0.4339, 0.4314, 0.4755], ["Ga", 0.5014, 0.5955, 0.531], ["O", 0.4331, 0.8747, 0.87], ["O", 0.4308, 0.3942, 0.2492], ["Ta", 0.8463, 0.9017, 0.6186], ["O", 0.2605, 0.6593, 0.6479], ["O", 0.8296, 0.5662, 0.3704], ["O", 0.7134, 0.2682, 0.6187], ["O", 0.03, 0.2919, 0.4813], ["Ga", 0.3283, 0.907, 0.8207], ["O", 0.5505, 0.5099, 0.3564], ["O", 0.7589, 0.6644, 0.4729], ["O", 0.6978, 0.9025, 0.6978], ["Ga", 0.9254, 0.939, 0.334], ["O", 0.4336, 0.8671, 0.3292], ["Ga", 0.2396, 0.1197, 0.3788], ["O", 0.2992, 0.7797, 0.428], ["Ga", 0.5873, 0.5742, 0.6551], ["O", 0.106, 0.2851, 0.2502], ["O", 0.8972, 0.3243, 0.3201], ["Ga", 0.2767, 0.3943, 0.2777], ["O", 0.3927, 0.0931, 0.816], ["Ga", 0.3793, 0.0191, 0.5484], ["Ga", 0.9628, 0.216, 0.6499], ["O", 0.879, 0.7172, 0.7754], ["O", 0.7435, 0.009, 0.4447], ["O", 0.6608, 0.3566, 0.3029], ["Ga", 0.6129, 0.0188, 0.871], ["O", 0.5689, 0.5011, 0.5748], ["O", 0.9219, 0.5452, 0.8604], ["O", 0.8716, 0.9781, 0.7945], ["O", 0.205, 0.5299, 0.8719], ["Ta", 0.2961, 0.691, 0.3521], ["O", 0.8268, 0.2025, 0.7064], ["O", 0.9894, 0.1282, 0.3652], ["O", 0.143, 0.3556, 0.6676], ["O", 0.4087, 0.857, 0.7436], ["Ga", 0.3682, 0.3347, 0.5874], ["O", 0.1202, 0.5629, 0.5143], ["O", 0.0224, 0.7087, 0.4422], ["Ga", 0.8069, 0.5312, 0.4573], ["O", 0.7399, 0.1944, 0.515], ["O", 0.9966, 0.0565, 0.6703], ["Ga", 0.9958, 0.6858, 0.7291], ["O", 0.3983, 0.1425, 0.3384], ["Ga", 0.7556, 0.3721, 0.8432], ["O", 0.2814, 0.5355, 0.4139], ["O", 0.6274, 0.2011, 0.8803], ["Ga", 0.4013, 0.4642, 0.4019], ["O", 0.1293, 0.678, 0.3316], ["O", 0.7587, 0.0122, 0.9006], ["O", 0.9646, 0.9904, 0.4725], ["O", 0.0932, 0.254, 0.7714], ["O", 0.9882, 0.3642, 0.5914], ["Ta", 0.748, 0.3474, 0.6977], ["O", 0.838, 0.0797, 0.6004], ["Ga", 0.1224, 0.0447, 0.5165], ["O", 0.3185, 0.5696, 0.3028], ["Ta", 0.7432, 0.8224, 0.465], ["Ga", 0.7263, 0.6491, 0.334], ["Ga", 0.6346, 0.0941, 0.4521], ["O", 0.2925, 0.3058, 0.353], ["O", 0.7808, 0.7284, 0.6524], ["O", 0.4754, 0.247, 0.5536], ["Ga", 0.5741, 0.5423, 0.8041], ["Ga", 0.9416, 0.7217, 0.8507], ["Ga", 0.014, 0.742, 0.3588], ["O", 0.0934, 0.9466, 0.3635], ["O", 0.1442, 0.8493, 0.8468], ["O", 0.4215, 0.3659, 0.781], ["Ga", 0.4472, 0.2124, 0.7565], ["O", 0.8212, 0.4792, 0.5342], ["Ga", 0.277, 0.6668, 0.7279], ["Ga", 0.7525, 0.8036, 0.7543], ["O", 0.5163, 0.6873, 0.6037], ["Ta", 0.2621, 0.3511, 0.732], ["O", 0.6319, 0.3574, 0.4321], ["O", 0.1306, 0.653, 0.7721], ["Ga", 0.6632, 0.3922, 0.5798], ["O", 0.6491, 0.1496, 0.3766], ["O", 0.0156, 0.9182, 0.5884], ["O", 0.3956, 0.4135, 0.6601], ["O", 0.545, 0.7252, 0.4733], ["O", 0.196, 0.925, 0.5134], ["O", 0.6076, 0.6219, 0.7322], ["Ta", 0.7745, 0.3555, 0.3635], ["Ta", 0.1627, 0.0201, 0.6541], ["Ga", 0.0569, 0.5025, 0.8309], ["O", 0.5493, 0.9713, 0.6278], ["O", 0.1011, 0.8538, 0.6941], ["Ga", 0.9138, 0.3724, 0.5173], ["Ta", 0.5932, 0.9964, 0.718], ["Ga", 0.7962, 0.8874, 0.8678], ["O", 0.9055, 0.7703, 0.3008], ["O", 0.887, 0.4088, 0.4358], ["O", 0.5504, 0.1485, 0.7092], ["Ga", 0.9614, 0.2087, 0.2981], ["O", 0.268, 0.1592, 0.4563], ["O", 0.9232, 0.5101, 0.6982], ["Ga", 0.4855, 0.3345, 0.3123], ["Ga", 0.9393, 0.1309, 0.4399], ["O", 0.6572, 0.4346, 0.6605], ["Ga", 0.466, 0.2645, 0.4718], ["O", 0.7668, 0.8141, 0.3794], ["O", 0.1993, 0.1706, 0.5799], ["O", 0.3507, 0.8288, 0.5449], ["O", 0.2752, 0.1654, 0.7108], ["O", 0.6728, 0.3581, 0.771], ["O", 0.2916, 0.4704, 0.5527], ["O", 0.6719, 0.0519, 0.7911], ["O", 0.3136, 0.0162, 0.6202], ["O", 0.9028, 0.8223, 0.8986], ["Ga", 0.6957, 0.1108, 0.5851], ["Ga", 0.1725, 0.4854, 0.6093], ["O", 0.5808, 0.0987, 0.2502], ["O", 0.469, 0.0751, 0.4771], ["Ga", 0.8957, 0.1609, 0.7834], ["O", 0.6457, 0.4717, 0.8615], ["O", 0.6498, 0.731, 0.8281], ["H", 0.5525, 0.5425, 0.2498], ["H", 0.6268, 0.1997, 0.2455], ["H", 0.7062, 0.6714, 0.2276], ["H", 0.8444, 0.9872, 0.2364], ["H", 0.1521, 0.9342, 0.8634], ["H", 0.6433, 0.503, 0.9002], ["H", 0.2791, 0.6276, 0.8742], ["H", 0.5331, 0.1788, 0.8659]]}, "definitions": "The barrier for holes is the channel's valence edge less the insulator's, and that for electrons is the insulator's conduction edge less the channel's. By our own rule, the glass's valence edge passes over one filled level for every 20 anions, which in oxides usually puts it 0.2 to 0.7 eV under the highest, and with nitrogen can put it further. Its conduction edge passes over up to as many empty levels that are spread over fewer than ten atoms.", "run_times": ["r²SCAN and HSE06 on the channel in our DFT code, 2 runs (3 to 12 atoms): 22 to 28 s each on 16 vCPUs (AMD EPYC, Intel Xeon).", "melt, quench and vibrations of the glass with PET-MAD, 6 runs (119 atoms): 1,304 to 4,100 s each on 4 vCPUs (AMD EPYC, Intel Xeon).", "r²SCAN relaxation of the glass in our DFT code, 6 runs (119 atoms): 457 to 924 s each on 16 vCPUs (AMD EPYC, Intel Xeon).", "levels of the glass in our DFT code, once with HSE06 and twice with dielectric-dependent PBE0, 6 runs (119 atoms): 410 to 1,255 s each on 16 vCPUs (AMD EPYC, Intel Xeon).", "melt and quench of the film with PET-MAD, 16 runs (136 atoms): 1,053 to 2,653 s each on 4 vCPUs (AMD EPYC, Intel Xeon).", "relaxation of the sheet on the film with PET-MAD and D3, 16 runs (172 atoms): 337 to 1,108 s each on 4 vCPUs (AMD EPYC, Intel Xeon).", "r²SCAN+rVV10 relaxation of the stack in our DFT code, 16 runs (172 atoms): 67 to 192 s each on 16 vCPUs (AMD EPYC, Intel Xeon)."]}